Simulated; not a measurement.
{"formula": "Ca6Ag5Sb", "space_group": "Immm", "property": "orbital make-up of the electronic states", "method": {"name": "r²SCAN, with Löwdin's projections of the states", "program": "our DFT code", "known_error": "In our tests on 61 crystals, our DFT code and VASP agreed within 0.05 eV on a centre and 1 point on a share nine times in ten, but another choice of orbitals often changes a share by 10 to 60% of itself, and typically moves a centre by 0.1 eV, or by 0.3 for an early metal's d and 0.7 for a metal's p."}, "notes": ["Our DFT code projects the states on free atoms' orbitals, made orthogonal by Löwdin's method, and our own script averages over energy, so counts and shares are approximate.", "A shell's centre is the mean energy of the middle 80% of its filled states, over all its element's atoms, and its marks are the means around their 10% and 90% points. Its count includes its share of the bonds, so a formally empty shell has one too.", "Energies are from the Fermi level, and states are counted down to −12 eV, or −17 for Sb 5s and Sb 5p. A shell may have gaps between its marks, so its centre is a mean and needn't be a level. Weight in a distant band can pull a mark far out, and the centre too.", "Densities of states are of both spins, and are converged to about 5%, except beside narrow peaks and in dips. Those at the Fermi level are averaged over about 0.1 eV, so beside a steep edge they take in its tail.", "The empty d shell of Ca is projected on for the shares, and not for the counts.", "The d shell of Ca is wide enough to take in part of the neighbours' states, so its weight at the Fermi level can be too high.", "These states are calculated without spin–orbit coupling, which would split Sb 5p."], "caution": "Some of these results are doubtful; see the notes after them.", "structure": {"cell": {"a": 5.186, "b": 7.476, "c": 15.852}, "sites": [["Ca", "4g", 0, 0.247, 0], ["Ca", "8l", 0, 0.2502, 0.3333], ["Ag", "2b", 0, 0.5, 0.5], ["Ag", "4i", 0, 0, 0.1659], ["Ag", "4j", 0.5, 0, 0.3235], ["Sb", "2c", 0.5, 0.5, 0]], "relaxed_in": "r²SCAN", "starting_structure": "a calculated one from the Alexandria database"}, "values": {"filled_shells": {"Ag 4d": {"electrons_per_atom": 9.9, "centre_eV": -4.98, "lower_mark_eV": -5.2, "upper_mark_eV": -4.6}, "Sb 5s": {"electrons_per_atom": 1.8, "centre_eV": -9.54, "lower_mark_eV": -9.7, "upper_mark_eV": -6.7}, "Sb 5p": {"electrons_per_atom": 4.9, "centre_eV": -2.49, "lower_mark_eV": -4.3, "upper_mark_eV": -1.1}}, "states_at_the_fermi_level_per_eV_per_atom": 0.44, "mean_states_per_eV_per_atom_in_ranges_from_the_fermi_level": {"−1.5 to 0 eV": 0.32, "−0.3 to 0 eV": 0.44, "0 to 0.3 eV": 0.53, "0 to 1.5 eV": 0.52}, "shares_at_the_fermi_level_percent": {"Ca 3d": 49, "Sb 5p": 3, "Ag 4d": 2, "the rest": 46}, "states_at_the_fermi_level_per_eV_per_atom_of_its_element": {"Ca 3d": 0.43, "Ag 4d": 0.022, "Sb 5s": 0.015, "Sb 5p": 0.14}}, "ground_state": {"method": "r²SCAN", "program": "our DFT code", "energy_above_hull_meV_per_atom": 52, "magnetic_order": "none"}, "notes_on_the_results": {"notes": ["Within 1.5 eV of the Fermi level the density of states, per eV and atom and averaged over about 0.1 eV, is highest (0.61) at +0.30 eV. Within 1.5 eV of the Fermi level it is lowest (0.21) at −0.95 eV.", "The rest of the states lies in shells that aren't named, such as most elements' outer s, or in no orbital, as between the atoms. At the Fermi level it is so large that the named shells are a poor description. Most metals' empty p shells aren't projected on, so their neighbours' counts and shares take in part of that weight."]}, "run_times": {"this_property": ["Our DFT code, r²SCAN single point with density of states, 2 runs (12 atoms, 7×7×7 k-mesh, 13×13×13 k-mesh for the density of states): 65 to 68 s each on 16 vCPUs (AMD EPYC).", "Of these, the runs added for the analysis of the shells (methods run: r²SCAN) used 17 vCPU-minutes.", "Of these, the runs added for the analysis of the Fermi level (methods run: r²SCAN) used 18 vCPU-minutes.", "A calculation may also rest on runs that weren't added for it."]}}